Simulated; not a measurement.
{"formula": "SrCu2(BO3)2", "space_group": "I-42m", "property": "magnetic ordering temperature, exchange couplings and magnons", "method": {"name": "r²SCAN+U (U = 3 eV on Cu) fit to collinear orders' energies, with a classical Monte Carlo", "program": "The DFT code and UppASD 6.0.2", "known_error": "Our tests had too few crystals with such spins to give its error."}, "notes": ["These values belong to the calculated collinear order, which may well not be the real one, and another order would have others.", "The couplings are from the energies of collinear orders, with the relaxed crystal held. 21 runs were made, in cells of up to 88 atoms. The k-meshes have 8 to 16 points.", "Without a U, this fit gave KCuF₃ five times its measured temperature, so with spins on Cu its temperatures may be far too high.", "The model leaves out anisotropy, which can hold a collinear order against a small gain.", "The Curie–Weiss temperature is much rougher than an ordering temperature, and can have the wrong sign where couplings compete.", "A coupling's neighbours are the number of such pairs that an atom of its first site has, on average.", "With the same couplings, quantum spins S would have mean-field and Curie–Weiss temperatures (S + 1)/S times as large as these classical ones.", "With a U the couplings and magnons may still be too strong. Classical spins order too low, which can hide that in the temperature.", "The remaining notes are on the crystal's structure and ground state.", "In our tests on ten oxides and oxychlorides of divalent Cu, the gap in r²SCAN with a U missed measured ones by 0.4 eV on average, and was from 1.0 too narrow to 0.4 too wide.", "r²SCAN+U can choose the wrong magnetic order, or give one to a crystal that really has none."], "caution": "Some of these results are doubtful; see the notes after them.", "structure": {"cell": {"a": 8.988, "c": 6.691}, "sites": [["Sr", "4c", 0, 0.5, 0], ["Cu", "8i", 0.1141, 0.1141, 0.2088], ["B", "8i", 0.2054, 0.2054, 0.7619], ["O", "8i", 0.1004, 0.1004, 0.805], ["O", "16j", 0.1456, 0.3276, 0.2421]], "relaxed_in": "r²SCAN+U (U = 3 eV on Cu)", "starting_structure": "a calculated one from the Materials Project"}, "values": {"neel_temperature_K": null, "mean_field_temperature_K": null, "curie_weiss_temperature_K": -54, "model_keeps_the_order": false, "magnon_bandwidth_meV": null, "mean_spins_with_what_they_induce_μB": {"Cu": 1.0}, "chief_couplings": [{"pair": "Cu–Cu", "distance_Å": 2.9, "neighbours": 1, "spins": "parallel", "J_meV": -3.6}, {"pair": "Cu–Cu", "distance_Å": 3.47, "neighbours": 0.5, "spins": "opposed", "J_meV": -0.21}, {"pair": "Cu–Cu", "distance_Å": 3.47, "neighbours": 1, "spins": "opposed", "J_meV": -0.12}, {"pair": "Cu–Cu", "distance_Å": 5.15, "neighbours": 4, "spins": "opposed", "J_meV": -2.52}, {"pair": "Cu–Cu", "distance_Å": 6.69, "neighbours": 1, "spins": "parallel", "J_meV": -0.14}]}, "measured": ["Measurements find no magnetic order, at low temperatures, by magnetic susceptibility, on a single crystal (with spin-singlet dimers and a spin gap; Kudo et al., arXiv:cond-mat/0409178, 2004)."], "ground_state": {"method": "r²SCAN+U", "program": "dft", "energy_above_hull_meV_per_atom": 23, "magnetic_order": "antiferromagnetic"}, "notes_on_the_results": {"notes": ["They are fitted to E = −Σ J e·e over pairs of unit vectors, so a positive J favours parallel spins. There are 16 couplings, out to 7.2 Å, which take in those of longer bonds. Of the couplings, 8 are too small to tell from none, and taken as none. The fit misses the energies by 0.11 meV per spin, where those energies span 10 meV per spin. So large a misfit could hide weak couplings that matter, so the results are rough.", "All of one atom's couplings add up to: Cu +6.56 meV. In such a sum each counts as positive where it favours this order. In the model, parallel spins lie 10 meV per spin above this order, with the structure held.", "Cooled in UppASD, the model ends in a spiral or canted state, 0.41 meV per spin below this order. That gain is 11.1% of the cooled state's energy. In that state the Cu–Cu pairs at 2.90 Å that are parallel in this order have a mean cosine of +0.05, and the Cu–Cu pairs at 5.15 Å that are opposed in this order have a mean cosine of −0.72.", "In a classical Monte Carlo (UppASD) the cooled state orders at 7.5 K, against 29 K in mean field. Since that state isn't the collinear order that was calculated, neither of its temperatures is given as a value.", "The remaining notes are on the crystal's structure and ground state.", "The crystal's relaxation began in space group I4cm with 22 atoms in the primitive cell, and didn't keep that symmetry."]}, "run_times": {"this_property": ["r²SCAN+U single point, 21 runs (spin-polarised): from 15 s to 70 s (both of those: 44 atoms, 16 k-points) on 16 vCPUs, summing to 12 min.", "UppASD, classical Heisenberg Monte Carlo temperature scan with the model's ground state (8 spins and 30 couplings per cell, supercells of some thousands of spins): 42 s on 16 vCPUs (AMD EPYC).", "Together these used 3.4 vCPU-hours."]}}